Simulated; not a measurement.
{"formula": "BiBr3", "space_group": "C2/m", "property": "effective masses", "method": {"name": "r²SCAN+rVV10 without spin–orbit coupling or phonons, as the bare bands' conductivity masses, averaged over each edge's carriers at 300 K", "program": "The DFT code and BoltzTraP2 26.3.1", "known_error": "Without spin–orbit coupling, masses in compounds of Tl, Pb, Bi, Po or At can be far off, and in our tests on two lead chalcogenides were about four times the measured ones or more."}, "notes": ["The layers lie in the ab plane.", "A carrier's mass is the harmonic mean over directions.", "The distance to the next band is the least at one k-point, among the states within 0.1 eV of the edge.", "Spin–orbit coupling on its heavy atoms can change the masses markedly.", "Coordinates of k are in the reciprocal axes of the conventional cell.", "The remaining notes are on the crystal's structure and ground state.", "Without spin–orbit coupling, the gap in r²SCAN+rVV10 of a compound of Pb, Bi or Po can be far wider than the real one, as it is in PbTe and Bi₂Te₃.", "With spin–orbit coupling a gap in r²SCAN+rVV10 is usually too narrow, so it needn't be nearer the real one than the gap without."], "values": {"electron_mass_mₑ": 0.73, "electron_masses_by_direction_mₑ": {"along b": 0.51, "at 6° from a": 0.53, "at 6° from the normal to the ab plane": 3.5}, "electron_mass_within_layers_mₑ": 0.52, "electron_density_of_states_mass_mₑ": 0.91, "effective_density_of_conduction_states_at_300_K_per_cm3": 2.2e+19, "conduction_bottom_at": "zone-boundary point k = (0, 0, 0.5)", "distance_to_the_next_conduction_band_eV": 0.59, "hole_mass_mₑ": 2.0, "hole_masses_by_direction_mₑ": {"at 5° from [101]": 1.3, "along b": 2.7, "at 2° from [10−1]": 3.1}, "hole_mass_within_layers_mₑ": 2.4, "hole_density_of_states_mass_mₑ": 3.1, "effective_density_of_valence_states_at_300_K_per_cm3": 1.4e+20, "valence_top_at": "zone-boundary point k = (0, 0, 0.5)", "distance_to_the_next_valence_band_eV": 0.0}, "structure": {"cell": {"a": 7.133, "b": 12.35, "c": 6.825, "beta": 110.19}, "sites": [["Bi", "4g", 0, 0.1664, 0], ["Br", "4i", 0.2428, 0, 0.2622], ["Br", "8j", 0.2463, 0.1697, 0.7439]], "relaxed_in": "r²SCAN+rVV10", "starting_structure": "a calculated one from the Materials Project"}, "ground_state": {"method": "r²SCAN+rVV10", "program": "dft", "energy_above_hull_meV_per_atom": 0, "magnetic_order": "none"}, "run_times": {"this_property": ["r²SCAN+rVV10 single point with band energies, 5 runs (8 atoms, 36 k-points): from 7 s (bands at 63 k-points) to 15 s (bands at 263 k-points) on 16 vCPUs (AMD EPYC), summing to 56 s.", "r²SCAN+rVV10 single point with band energies (8 atoms, 36 k-points, bands at 1 k-point): 11 s on 4 vCPUs (AMD EPYC).", "BoltzTraP2, band interpolation and Boltzmann transport (8 atoms, 5 bands, 574 irreducible k-points): 6 s on 4 vCPUs (AMD EPYC).", "Together these used 16 vCPU-minutes."]}}